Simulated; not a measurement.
{"formula": "Na6Si3OS8", "space_group": "P2_1/c", "property": "relaxed structure and ground state", "method": {"name": "AM05", "program": "VASP 6.6.1", "in_general": "The crystal is relaxed with density functional theory in VASP, a plane-wave PAW code, using AM05, a GGA functional, with spin. DFT starts from a learned potential's guess (PET-MAD or PET-OMat) where that lies near the starting structure, and from the starting structure too where the guess goes far. A few collinear magnetic orders are tried wherever a moment survives, and the relaxation keeps the starting symmetry unless such an order lowers it. All this is at 0 K, for perfectly ordered crystals, without zero-point energy, spin–orbit coupling, a Hubbard U or long-range dispersion forces. VASP gives the energies, forces and stresses, and our own optimiser moves the atoms and the cell, with the stress corrected for the finite cutoff."}, "values": {"volume_Å3_per_atom": 22.59, "density_g_per_cm3": 2.02, "band_gap_eV": 3.44, "least_direct_gap_eV": 3.53, "magnetic_order": "none"}, "structure": {"cell": {"a": 6.86, "b": 14.462, "c": 17.64, "beta": 111.64}, "sites": [["Na", "4e", 0.0138, 0.0749, 0.0859], ["Na", "4e", 0.0763, 0.6543, 0.8649], ["Na", "4e", 0.097, 0.186, 0.322], ["Na", "4e", 0.2697, 0.0624, 0.5265], ["Na", "4e", 0.3497, 0.4995, 0.292], ["Na", "4e", 0.4611, 0.1757, 0.9876], ["Si", "4e", 0.1864, 0.6475, 0.6493], ["Si", "4e", 0.3017, 0.6425, 0.1237], ["Si", "4e", 0.4971, 0.232, 0.179], ["O", "4e", 0.1825, 0.7408, 0.1274], ["S", "4e", 0.0883, 0.5379, 0.1238], ["S", "4e", 0.1069, 0.1182, 0.8461], ["S", "4e", 0.2202, 0.2472, 0.0777], ["S", "4e", 0.2448, 0.6745, 0.3412], ["S", "4e", 0.2863, 0.5636, 0.5741], ["S", "4e", 0.4192, 0.1418, 0.2632], ["S", "4e", 0.4134, 0.634, 0.0291], ["S", "4e", 0.4252, 0.6302, 0.7721]], "relaxed_in": "AM05", "starting_structure": "a measured one from the Crystallography Open Database", "before_relaxation": {"space_group": "P2_1/c", "cell": {"a": 6.801, "b": 14.341, "c": 17.514, "beta": 112.29}, "sites": [["Na", "4e", 0.0116, 0.0765, 0.0881], ["Na", "4e", 0.0699, 0.6512, 0.8616], ["Na", "4e", 0.1075, 0.186, 0.327], ["Na", "4e", 0.2742, 0.0625, 0.5278], ["Na", "4e", 0.3455, 0.5009, 0.2918], ["Na", "4e", 0.4573, 0.1704, 0.9873], ["Si", "4e", 0.1939, 0.6462, 0.6509], ["Si", "4e", 0.3045, 0.6436, 0.1243], ["Si", "4e", 0.4916, 0.2331, 0.1772], ["O", "4e", 0.186, 0.7423, 0.1277], ["S", "4e", 0.0889, 0.539, 0.1229], ["S", "4e", 0.0972, 0.1156, 0.8424], ["S", "4e", 0.2138, 0.2475, 0.0738], ["S", "4e", 0.2456, 0.6774, 0.3407], ["S", "4e", 0.2883, 0.5613, 0.5746], ["S", "4e", 0.4139, 0.1415, 0.2609], ["S", "4e", 0.4199, 0.6358, 0.0308], ["S", "4e", 0.4365, 0.6293, 0.7738]]}}, "measured": ["The calculation began from the structure of COD 7044187 (Wu et al., Dalton Trans., 2017, doi:10.1039/C7DT03125D)."], "notes_on_the_results": {"notes": ["Relaxed Na₆Si₃OS₈: space group P2_1/c, 72 atoms in the primitive cell, 22.59 Å³ per atom, 2.02 g/cm³", "Neighbours: Na1 has 6 S at 2.80 to 3.47 Å and 1 Si at 3.47 Å [NaS₆ octahedron, uneven bonds, angles 64 to 105°]. Na2 has 6 S at 2.83 to 3.50 Å [1 more S at 4.17 Å]. Na3 has 1 O at 2.52 Å, 5 S (4 at 2.83 to 2.97 and 1 at 3.50 Å) and 2 Si at 3.25 and 3.27 Å. Na4 has 6 S (5 at 2.86 to 3.00 and 1 at 3.53 Å) and 1 Si at 3.39 Å. Na5 has 6 S at 2.79 to 2.97 Å [NaS₆ octahedron, angles 72 to 106°]. Na6 has 5 S at 2.87 to 2.95 Å [distorted NaS₅ square pyramid]. Si1 and Si2 have 1 O at 1.65 to 1.66 Å and 3 S at 2.08 to 2.20 Å [SiOS₃ tetrahedron, angles 104 to 117°]. Si3 has 4 S at 2.08 to 2.19 Å [SiS₄ tetrahedron, angles 105 to 117°]. O has 2 Si at 1.65 and 1.66 Å (152° apart) and 1 Na at 2.52 Å. S1 and S4 have 1 Si at 2.10 to 2.11 Å and 5 Na at 2.83 to 3.04 Å. S2 has 1 Si at 2.09 Å and 5 Na (3 at 2.79 to 2.89 and 2 at 3.27 to 3.50 Å). S3 and S5 have 1 Si at 2.08 to 2.09 Å and 4 Na at 2.80 to 2.96 Å. S6 has 2 Si at 2.19 and 2.20 Å (105° apart) and 3 Na (1 at 2.84, 1 at 2.97 and 1 at 3.47 Å). S7 has 1 Si at 2.08 Å and 5 Na (4 at 2.89 to 3.00 and 1 at 3.50 Å). S8 has 2 Si at 2.16 and 2.20 Å (106° apart) and 3 Na (1 at 2.91, 1 at 3.38 and 1 at 3.53 Å). The shortest Si–Si distance is 3.21 Å and Na–Na 3.66 Å.", "Elemental O couldn't be calculated in AM05, so there is no formation energy.", "Elemental S couldn't be calculated in AM05, so there is no formation energy.", "Magnetism: no moments survive from a start with parallel spins.", "Band gap (AM05): 3.44 eV, indirect, from the zone-boundary point k = (0.5, 0, 0) to Γ. The least direct gap is 3.53 eV, at Γ. Here k is in the reciprocal axes of the conventional cell."]}, "run_times": {"this_calculation": ["The learned potential PET-MAD, first guess at the structure, which DFT may not use (72 atoms): 26 s on 4 vCPUs (AMD EPYC).", "VASP, AM05 single point, 2 runs (72 atoms): 8.6 min (4 k-points, spin-polarised, light settings) and 11 min (12 k-points) on 32 vCPUs.", "The learned potential PET-OMat, finite-difference Hessian to precondition DFT's relaxation (72 atoms): 35 s on 4 vCPUs (AMD EPYC).", "VASP, AM05 relaxation (72 atoms, 4 k-points, 4 steps): 15 min on 32 vCPUs (Intel Xeon).", "VASP, AM05 single point with band energies (72 atoms, 8 k-points, bands at 52 k-points): 41 min on 32 vCPUs (Intel Xeon).", "Together these used 40 vCPU-hours."]}}